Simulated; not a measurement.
{"formula": "CaNiSi4O10", "space_group": "P2", "property": "relaxed structure and formation energy", "method": {"name": "r²SCAN+U (U = 2.4 eV on Ni)", "program": "dft", "known_error": "On oxides and halides with a U in our tests, it missed measured formation enthalpies by 0.03 eV per atom and volumes by 1% on average. Its competing phases and elements may have used any of our builds. Put on one zero, their energies agreed within 0.13 meV per atom in nine of ten, but about one magnetic run in fifty ended in another state."}, "notes": ["A learned potential took the relaxation's first steps, and DFT finished it. No distortion of lower symmetry was looked for, except any that an order of spins or orbitals brings, so the crystal may be unstable against one.", "The hull is built from a list of measured and predicted phases of these elements, in the same method. Most of those were relaxed by a learned potential and then loosely by DFT, which in a few left the potential's cell as it was.", "The energies of the metals with a U, and of O₂, F₂ and Cl₂, each have a shift that is fitted to measured formation enthalpies.", "A label such as Ca1 counts that element's sites, in the structure's order.", "The formation energy is relative to fcc Ca, Ni's fitted energy, diamond Si and O₂'s fitted energy.", "In our tests on oxides of divalent Mn or Ni, the gap in r²SCAN with a U was mostly too narrow, by up to 1.8 eV.", "r²SCAN+U can choose the wrong magnetic order, or give one to a crystal that really has none.", "With a U, an order of the d orbitals can distort a crystal far more than it really does."], "caution": "Some of these results are doubtful; see the notes after them.", "values": {"formation_energy_eV_per_atom": -2.913, "energy_above_hull_meV_per_atom": 59, "band_gap_eV": 2.97, "gap_is_direct": false, "least_direct_gap_eV": 3.59, "density_g_per_cm3": 3.02, "volume_Å3_per_atom": 12.75, "magnetic_order": "ferromagnetic", "kind_of_order_is_decided_in_this_method": false, "net_moment_μB_per_formula_unit": 2.0, "dimensions_of_bonding": 3, "is_polar": false, "nearest_neighbours_Å": {"Si–O": 1.59, "Ni–O": 1.94, "Ca–O": 2.33}, "neighbours": {"Ca1": "8 O (4 at 2.33 and 4 at 2.66 Å)", "Ca2 and Ca3": "8 O at 2.36 to 2.72 Å", "Ca4": "8 O at 2.33 to 2.66 Å", "Ni1, Ni2, Ni3 and Ni4": "4 O at 1.94 to 1.98 Å [NiO₄ square]", "Si1, Si2, Si3, Si4, Si5, Si6, Si7 and Si8": "4 O at 1.59 to 1.64 Å [SiO₄ tetrahedron, angles 103 to 115°]", "O1, O2, O7, O10, O13, O14, O19 and O20": "2 Si at 1.63 to 1.64 Å (148 to 151° apart) and 1 Ca at 2.62 to 2.72 Å", "O3, O4, O8, O9, O11, O12, O17 and O18": "1 Si at 1.59 Å, 1 Ni at 1.94 to 1.98 Å (Si–O–Ni 126 to 131°) and 1 Ca at 2.33 to 2.40 Å", "O5, O6, O15 and O16": "2 Si at 1.61 Å (172 to 177° apart)"}, "shortest_distances_of_other_pairs_Å": {"Si–Si": 3.14, "Ca–Si": 3.14, "Ni–Si": 3.17, "Ca–Ni": 3.84}, "lowest_mixture_of_other_formulas": [{"formula": "CaNiSi2O6", "space_group": "C2/c", "share_of_atoms": 0.625, "formation_energy_eV_per_atom": -2.882, "structure_is_from": "the Materials Project"}, {"formula": "SiO2", "space_group": "P3_221", "share_of_atoms": 0.375, "formation_energy_eV_per_atom": -3.12, "structure_is_from": "the Materials Project"}], "energy_above_that_mixture_meV_per_atom": 59}, "structure": {"cell": {"a": 7.341, "b": 15.121, "c": 7.352, "beta": 90.2}, "sites": [["Ca", "1a", 0, 0, 0], ["Ca", "1a", 0, 0.4984, 0], ["Ca", "1d", 0.5, 0.0021, 0.5], ["Ca", "1d", 0.5, 0.5027, 0.5], ["Ni", "1b", 0, 0.0783, 0.5], ["Ni", "1b", 0, 0.5798, 0.5], ["Ni", "1c", 0.5, 0.4232, 0], ["Ni", "1c", 0.5, 0.9227, 0], ["Si", "2e", 0.1743, 0.3509, 0.7442], ["Si", "2e", 0.175, 0.8546, 0.2513], ["Si", "2e", 0.247, 0.8534, 0.6744], ["Si", "2e", 0.25, 0.1451, 0.8242], ["Si", "2e", 0.2508, 0.3566, 0.3243], ["Si", "2e", 0.2528, 0.648, 0.1748], ["Si", "2e", 0.3256, 0.1507, 0.2448], ["Si", "2e", 0.3258, 0.6476, 0.7513], ["O", "2e", 0.0433, 0.3747, 0.2534], ["O", "2e", 0.0445, 0.8737, 0.7531], ["O", "2e", 0.101, 0.583, 0.2505], ["O", "2e", 0.1072, 0.0759, 0.7458], ["O", "2e", 0.2016, 0.2465, 0.7775], ["O", "2e", 0.2123, 0.7518, 0.2068], ["O", "2e", 0.2407, 0.1294, 0.0446], ["O", "2e", 0.2434, 0.5818, 0.6033], ["O", "2e", 0.2454, 0.0892, 0.401], ["O", "2e", 0.2488, 0.876, 0.4564], ["O", "2e", 0.2532, 0.9218, 0.105], ["O", "2e", 0.2552, 0.4124, 0.9007], ["O", "2e", 0.2557, 0.3745, 0.5442], ["O", "2e", 0.2558, 0.6264, 0.9564], ["O", "2e", 0.288, 0.75, 0.7059], ["O", "2e", 0.3028, 0.255, 0.2824], ["O", "2e", 0.3938, 0.4255, 0.2464], ["O", "2e", 0.4004, 0.9169, 0.7546], ["O", "2e", 0.4552, 0.6277, 0.2573], ["O", "2e", 0.4576, 0.1249, 0.7573]], "relaxed_in": "r²SCAN+U (U = 2.4 eV on Ni)", "before_relaxation": {"source": "a calculated one from the Alexandria database", "space_group": "P4/ncc", "origin_choice": 2, "cell": {"a": 7.386, "c": 15.414}, "sites": [["Ca", "4b", 0.75, 0.25, 0], ["Ni", "4c", 0.25, 0.25, 0.0827], ["Si", "16g", 0.0014, 0.0755, 0.352], ["O", "8f", 0.5415, 0.4585, 0.25], ["O", "16g", 0.0023, 0.7053, 0.6271], ["O", "16g", 0.0047, 0.1475, 0.0824]]}}, "notes_on_the_results": {"notes": ["The lowest orders that were compared lie within 1 meV per magnetic atom of each other, so in this method the crystal would order only below about 10 K, if at all, unless other pairs of spins couple more strongly.", "The crystal's structure is within 0.1 Å of space group P2_12_12.", "The crystal's relaxation began in space group P4/ncc with 64 atoms in the primitive cell, and didn't keep that symmetry.", "Through its 8 O, each Ca shares edges with 4 Si, and corners with 4 Ni and 4 Si. Through its 4 O, each Ni shares corners with 4 Ca and 4 Si. Through its 4 O, each Si shares an edge with 1 Ca, and corners with 1 Ca, 1 Ni and 3 Si (Si–O–Si 148 to 177°).", "No other structure of this formula was found to lie lower.", "The magnetic order is undecided, since the lowest states are too close to rank with confidence.", "Occupations of the d shells' natural orbitals, out of 1 for each spin, with U = 2.4 eV on Ni: Ni1, majority 1.00 × 3, 0.99, 0.98 and minority 1.00 × 2, 0.97, 0.19, 0.05; Ni4, majority 1.00 × 3, 0.99, 0.98 and minority 1.00 × 2, 0.97, 0.19, 0.05; Ni3, majority 1.00 × 3, 0.99, 0.98 and minority 1.00 × 2, 0.97, 0.19, 0.05; Ni2, majority 1.00 × 3, 0.99, 0.98 and minority 1.00 × 2, 0.97, 0.19, 0.05.", "The electrons with a U may settle in several states, and this is the lowest that a search found in this cell. The orbitals with a U have less symmetry than the starting structure, and the atoms were free to follow.", "The band gap runs from the top of the valence bands at the zone-boundary point k = (0, 0.5, 0) in the majority spin to the bottom of the conduction bands at the zone-boundary point k = (0.5, 0.5, −0.5) in the other. The least direct gap within one spin lies at Γ. Here k is in the reciprocal axes of the conventional cell."]}, "run_times": {"relaxation_and_ground_state": ["The learned potential PET-OMat, first guess at the structure, which DFT may not use (64 atoms): 13 s on 4 vCPUs (AMD EPYC).", "r²SCAN+U single point, 47 runs (spin-polarised): from 10 s (64 atoms, 18 k-points) to 2.2 min (64 atoms, 12 k-points) on 16 vCPUs, summing to 29 min.", "r²SCAN+U single point (64 atoms, 8 k-points, light settings): 41 s on 4 vCPUs (Intel Xeon).", "r²SCAN+U search for the lowest filling of the orbitals, 3 runs (64 atoms, 4 k-points, spin-polarised, light settings): 53 s to 9.3 min each on 16 vCPUs, summing to 16 min.", "r²SCAN+U relaxation, 9 runs: from 16 s (64 atoms, 48 k-points, 2 steps) to 5.3 min (128 atoms, 24 k-points, spin-polarised, 2 steps) on 16 vCPUs, summing to 18 min.", "r²SCAN+U single point (64 atoms, 8 k-points, spin-polarised, light settings): 49 s on 16 vCPUs (AMD EPYC).", "r²SCAN+U single point with band energies, 2 runs (64 atoms, 48 k-points, spin-polarised): 90 s (bands at 15 k-points) and 3.7 min (bands at 29 k-points) on 16 vCPUs.", "Together these used 19 vCPU-hours."]}}